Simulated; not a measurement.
{"material": "amorphous SiO₂/largely crystalline HfO₂ with an oxide layer of Po, at 3.6×10¹⁴ cations/cm²", "family": "thinner and thicker dipole layers between amorphous silica and largely crystalline hafnia", "design": {"dopant": "Po", "codopant": null, "share": 50, "cations": 4}, "added_cations_1e14_per_cm2": {"Po": 3.63}, "method": "Learned potentials made this structure. NEP89 quenched the two films, and PET-MAD relaxed them, and then, with every mass set to 25 u, melted the middle of the stack at 5000 K, held it at 3200 K for 4.5 ps, cooled it to 1400 K in 9 ps and then to 100 K, and relaxed it. r²SCAN at 500 eV (PAW, Γ point, dipole correction) then relaxed it for up to 12 steps, towards 0.12 eV/Å. Atoms tagged 0 stayed where the potentials put them, and those tagged 2 moved as one body. The undoped stacks' and crystalline oxides' values were calculated beforehand in the DFT code, with the same PAW files. A threshold shift is the vacuum step of a blank, which is the same stack with a layer of HfO₂, less this stack's. The blank's layer has as many cations as this one. What HSE06 adds to the blank is taken from a blank with eight. No cell was tested for whether bonds still join the silica to the hafnia.", "check_against_measurements": "At this dose the method failed its check. With La, Al and Y, mean shifts from the blank were 0.165 V off, where predicting no shift gives 0.166, though the three came out in the measured order. From the stack with no layer, which wasn't the check's zero, they were 0.05 V off. The measured values were interpolated or scaled from other doses, and the other elements and quantities are unchecked at this one. No measured shift was compared for Po.", "limits": "There is no silicon channel, gate metal or fixed charge, and the layer was put at the interface by hand. The potentials have no explicit long-range electrostatics. PET-MAD's energies favour large dipoles more than r²SCAN's do, so it probably exaggerates differences between layers. The slab's free faces can set its gap. The melt's height is fixed by an assumed volume for each oxide, which the added thickness mostly repeats.", "note": "This is one small glass. Its step scatters from glass to glass by 0.6 to 1.2 V, depending on the layer, so only the mean of many is a prediction. A state's shares are as the DFT code divides it among the atoms, and another division would give other shares.", "zero_of_the_shifts": "The blank only adds HfO₂ to HfO₂, which should shift nothing, yet its vacuum step lies 0.21 ± 0.05 V from that of the stack with no layer, for an unknown cause. So the zero of these shifts is unsure by about that much, and those from the blank were mostly more negative than the measured ones.", "threshold_shift_of_all_cells_V": {"mean": -0.795, "standard_error": 0.072, "cells": 125, "mean_from_the_stack_with_no_layer": -0.567}, "r2SCAN": {"vacuum_step_hafnia_less_silica_eV": -0.905, "slab_gap_eV": 3.594, "highest_filled_state_shares": {"Si": 0.0, "O": 0.95, "Hf": 0.04, "Po": 0.0}, "lowest_empty_state_shares": {"Si": 0.0, "O": 0.46, "Hf": 0.17, "Po": 0.37}, "threshold_shift_V": -0.696, "largest_force_left_eV_per_angstrom": 0.78, "dopants": {"Po": {"effective_coordination_number": 3.95, "oxygen_bond_angstrom": 2.107, "share_of_its_oxygens_on_Si": 0.19, "share_of_its_oxygens_on_Hf": 0.75}}, "Si_O_Si_bridges": 44, "oxygens_on_one_Si": 8, "O_O_bonds": 0}, "structure_from_the_learned_potentials": {"cell_angstrom": [10.5, 10.5, 28.0], "elements": "Si Si O O Si O O Si O Si Si Si O O O O Si Si O O O O Si O O O O O Si O Si O O O O O Si O Si O Si O O O O O O O O O Si O Si Si Si Si O Si O O O O O Si Si O O O O O O Si O O O O O O Hf O O O O O Hf O O Hf O Hf O O Hf O O O Hf Hf O Hf Hf O O Hf O O O O Hf Hf O Hf Hf Hf O O O O Hf O O O O O O O Hf O Hf Hf O O Hf O O O O Hf Hf Hf O Hf O O Po Po Po O O O O O O O Po O", "tags": "100111101110010111010010101001011010100111000111111010001110000100111010112212212112222221111121121222211212222121211112221111112122212121211122111111111111", "positions_angstrom": [[4.607, 4.496, 14.069], [10.06, 7.42, 6.206], [2.42, 7.739, 7.345], [3.56, 8.048, 9.671], [8.648, 8.217, 12.718], [0.187, 3.245, 9.2], [8.675, 5.673, 9.91], [6.4, 3.985, 6.753], [6.607, 0.44, 10.922], [2.963, 1.764, 11.604], [9.554, 2.305, 9.945], [7.18, 6.887, 5.9], [9.618, 8.591, 7.258], [5.708, 0.164, 13.492], [2.889, 2.609, 8.269], [0.586, 9.474, 9.636], [0.416, 3.064, 12.238], [7.641, 4.47, 9.554], [6.654, 5.325, 5.81], [10.327, 4.57, 11.889], [2.307, 5.9, 5.549], [6.117, 7.909, 5.17], [4.915, 3.941, 11.059], [0.992, 3.598, 6.743], [3.871, 4.424, 9.931], [8.722, 7.001, 5.341], [0.325, 6.964, 10.761], [6.251, 1.048, 8.317], [8.091, 9.01, 7.623], [4.983, 4.641, 12.5], [3.432, 8.661, 8.195], [2.295, 0.928, 10.379], [4.646, 9.235, 11.652], [0.709, 1.144, 8.19], [8.846, 3.996, 14.583], [4.889, 4.062, 7.322], [9.647, 5.908, 11.193], [2.571, 5.163, 8.024], [4.986, 8.916, 5.795], [2.938, 0.846, 12.919], [1.591, 0.148, 9.142], [9.775, 9.057, 11.903], [0.806, 8.001, 5.302], [0.138, 6.085, 6.967], [6.625, 2.439, 6.172], [8.753, 6.645, 12.331], [8.775, 1.058, 9.283], [6.251, 4.488, 10.339], [10.169, 1.904, 11.39], [8.303, 3.222, 10.294], [3.432, 8.23, 11.278], [2.778, 10.134, 8.188], [0.532, 8.586, 10.996], [1.266, 2.675, 8.078], [3.678, 4.028, 8.389], [6.469, 0.862, 6.692], [1.98, 8.87, 11.652], [6.04, 9.934, 12.074], [7.172, 8.796, 12.352], [7.447, 4.266, 7.952], [7.717, 10.283, 6.636], [4.834, 8.659, 7.401], [3.55, 8.438, 5.108], [7.282, 0.42, 9.455], [1.484, 5.181, 6.798], [7.299, 7.582, 7.386], [2.786, 0.956, 15.78], [7.639, 9.37, 9.123], [8.784, 8.344, 14.332], [5.354, 0.035, 5.767], [4.459, 2.371, 11.276], [2.321, 7.546, 5.73], [1.47, 4.727, 15.361], [3.441, 6.83, 12.046], [3.733, 4.364, 22.841], [6.178, 7.858, 22.889], [7.684, 0.806, 19.225], [6.498, 6.106, 21.076], [7.615, 0.858, 21.356], [1.919, 7.119, 16.608], [3.777, 6.103, 20.88], [0.419, 1.948, 16.392], [8.125, 9.422, 16.964], [9.032, 9.606, 20.88], [7.616, 4.357, 21.362], [8.986, 7.858, 22.837], [3.732, 0.859, 22.832], [2.367, 7.855, 21.358], [6.174, 0.854, 22.881], [2.04, 5.168, 17.369], [2.886, 3.305, 16.988], [0.124, 5.225, 17.889], [8.91, 9.541, 18.772], [7.659, 7.698, 19.268], [8.98, 0.86, 22.833], [10.09, 7.899, 18.292], [3.878, 10.48, 14.446], [10.28, 6.106, 22.466], [2.933, 9.356, 17.658], [2.367, 4.357, 21.363], [5.032, 9.604, 22.46], [6.497, 2.608, 21.074], [1.252, 9.607, 21.078], [7.118, 2.675, 18.613], [8.17, 0.671, 14.832], [6.177, 4.353, 22.892], [5.563, 4.231, 18.562], [9.026, 2.611, 20.88], [5.029, 6.105, 22.468], [2.364, 0.858, 21.361], [3.776, 2.614, 20.882], [9.159, 6.11, 18.808], [7.618, 7.856, 21.362], [3.865, 3.007, 18.722], [1.248, 6.106, 21.071], [7.953, 2.919, 16.774], [5.388, 1.787, 18.081], [2.813, 1.108, 18.955], [9.31, 2.178, 15.264], [8.984, 4.364, 22.838], [3.78, 9.604, 20.876], [1.247, 2.607, 21.071], [3.931, 5.991, 17.48], [7.848, 5.956, 17.264], [2.479, 4.377, 19.266], [0.373, 2.555, 13.794], [1.467, 0.368, 17.396], [0.644, 9.604, 16.024], [10.279, 9.605, 22.467], [5.883, 6.365, 18.174], [0.928, 7.854, 22.888], [0.923, 0.858, 22.89], [5.029, 2.606, 22.467], [3.625, 3.233, 14.157], [0.927, 4.354, 22.888], [7.983, 4.39, 19.318], [3.736, 7.857, 22.83], [3.919, 7.816, 16.442], [10.278, 2.607, 22.465], [7.553, 4.654, 15.808], [5.105, 9.89, 16.391], [2.019, 2.775, 15.205], [6.503, 9.605, 21.068], [9.026, 6.108, 20.88], [4.65, 10.128, 18.548], [7.114, 9.446, 15.284], [0.062, 7.737, 16.003], [3.827, 5.874, 14.559], [4.893, 8.037, 18.574], [5.87, 4.296, 14.999], [10.477, 0.177, 18.612], [1.987, 3.081, 11.828], [5.86, 7.132, 16.297], [0.92, 7.459, 14.002], [2.078, 5.952, 13.417], [3.514, 8.624, 14.633]]}, "structure_after_r2SCAN": {"cell_angstrom": [10.5, 10.5, 28.0], "elements": "Si Si O O Si O O Si O Si Si Si O O O O Si Si O O O O Si O O O O O Si O Si O O O O O Si O Si O Si O O O O O O O O O Si O Si Si Si Si O Si O O O O O Si Si O O O O O O Si O O O O O O Hf O O O O O Hf O O Hf O Hf O O Hf O O O Hf Hf O Hf Hf O O Hf O O O O Hf Hf O Hf Hf Hf O O O O Hf O O O O O O O Hf O Hf Hf O O Hf O O O O Hf Hf Hf O Hf O O Po Po Po O O O O O O O Po O", "tags": "100111101110010111010010101001011010100111000111111010001110000100111010112212212112222221111121121222211212222121211112221111112122212121211122111111111111", "positions_angstrom": [[4.784, 4.611, 14.028], [10.06, 7.42, 6.206], [2.42, 7.739, 7.345], [3.627, 8.1, 9.683], [8.75, 8.371, 12.808], [0.227, 3.255, 9.228], [8.677, 5.784, 9.936], [6.4, 3.985, 6.753], [6.661, 0.518, 10.913], [3.01, 1.84, 11.594], [9.58, 2.386, 10.032], [7.18, 6.887, 5.9], [9.618, 8.591, 7.258], [5.844, 0.366, 13.474], [2.889, 2.609, 8.269], [0.608, 9.54, 9.666], [0.498, 3.25, 12.265], [7.674, 4.551, 9.546], [6.654, 5.325, 5.81], [10.392, 4.725, 11.862], [2.307, 5.9, 5.549], [6.117, 7.909, 5.17], [4.947, 4.009, 11.023], [0.992, 3.598, 6.743], [3.874, 4.464, 9.915], [8.722, 7.001, 5.341], [0.358, 7.085, 10.78], [6.251, 1.048, 8.317], [8.091, 9.01, 7.623], [5.034, 4.748, 12.437], [3.432, 8.661, 8.195], [2.323, 0.995, 10.379], [4.745, 9.321, 11.674], [0.709, 1.144, 8.19], [9.065, 4.743, 14.827], [4.889, 4.062, 7.322], [9.669, 6.048, 11.209], [2.571, 5.163, 8.024], [4.986, 8.916, 5.795], [3.044, 0.938, 12.921], [1.62, 0.192, 9.152], [9.889, 9.188, 11.987], [0.806, 8.001, 5.302], [0.138, 6.085, 6.967], [6.625, 2.439, 6.172], [8.817, 6.802, 12.378], [8.801, 1.144, 9.352], [6.261, 4.565, 10.275], [10.192, 2.06, 11.505], [8.345, 3.338, 10.332], [3.523, 8.323, 11.288], [2.778, 10.134, 8.188], [0.603, 8.688, 11.04], [1.266, 2.675, 8.078], [3.678, 4.028, 8.389], [6.469, 0.862, 6.692], [2.071, 8.966, 11.645], [6.124, 10.045, 12.096], [7.278, 8.954, 12.437], [7.447, 4.266, 7.952], [7.717, 10.283, 6.636], [4.834, 8.659, 7.401], [3.55, 8.438, 5.108], [7.323, 0.467, 9.45], [1.484, 5.181, 6.798], [7.299, 7.582, 7.386], [3.014, 1.262, 15.835], [7.686, 9.415, 9.122], [8.914, 8.575, 14.414], [5.354, 0.035, 5.767], [4.51, 2.436, 11.251], [2.321, 7.546, 5.73], [1.674, 5.026, 15.488], [3.546, 6.938, 12.072], [4.136, 4.791, 22.94], [6.582, 8.285, 22.988], [8.059, 1.246, 19.306], [6.901, 6.533, 21.175], [8.018, 1.285, 21.455], [2.236, 7.433, 16.652], [4.181, 6.53, 20.979], [0.596, 2.296, 16.478], [8.378, 10.003, 17.023], [9.435, 10.033, 20.978], [8.019, 4.784, 21.461], [9.389, 8.285, 22.936], [4.135, 1.286, 22.93], [2.77, 8.282, 21.457], [6.577, 1.28, 22.98], [2.323, 5.499, 17.483], [3.159, 3.626, 17.066], [0.442, 5.639, 18.029], [9.188, 9.961, 18.843], [8.092, 8.179, 19.403], [9.383, 1.287, 22.932], [10.354, 8.296, 18.201], [4.057, 10.726, 14.485], [10.683, 6.533, 22.564], [3.254, 9.662, 17.72], [2.77, 4.784, 21.462], [5.435, 10.031, 22.559], [6.9, 3.035, 21.173], [1.655, 10.034, 21.177], [7.408, 3.098, 18.714], [8.418, 1.335, 14.84], [6.58, 4.78, 22.991], [5.823, 4.55, 18.663], [9.429, 3.038, 20.979], [5.432, 6.532, 22.567], [2.767, 1.285, 21.46], [4.18, 3.041, 20.981], [9.458, 6.532, 18.902], [8.022, 8.283, 21.461], [4.114, 3.303, 18.815], [1.651, 6.532, 21.17], [8.079, 3.488, 16.859], [5.691, 2.101, 18.217], [3.131, 1.44, 19.029], [9.491, 2.86, 15.422], [9.387, 4.791, 22.937], [4.183, 10.031, 20.975], [1.65, 3.034, 21.17], [4.154, 6.386, 17.748], [8.077, 6.355, 17.456], [2.808, 4.724, 19.36], [0.49, 2.982, 13.878], [1.745, 0.648, 17.441], [0.942, 9.912, 16.051], [10.682, 10.032, 22.566], [6.141, 6.599, 18.353], [1.332, 8.281, 22.987], [1.326, 1.285, 22.989], [5.432, 3.033, 22.566], [3.752, 3.383, 14.156], [1.33, 4.781, 22.987], [8.26, 4.822, 19.419], [4.139, 8.284, 22.929], [4.255, 8.059, 16.513], [10.681, 3.034, 22.564], [7.533, 5.263, 15.854], [5.418, 10.26, 16.34], [2.198, 3.081, 15.328], [6.906, 10.032, 21.167], [9.429, 6.535, 20.979], [4.961, 10.483, 18.545], [7.461, 10.048, 15.291], [0.39, 8.034, 16.065], [4.028, 5.991, 14.555], [5.45, 8.451, 18.377], [6.12, 4.359, 14.838], [10.834, 0.489, 18.722], [2.051, 3.167, 11.812], [6.069, 6.954, 16.264], [1.201, 7.67, 14.043], [2.244, 6.108, 13.491], [3.786, 8.859, 14.72]]}, "run_times": ["melt and quench of 2 cells with the learned potential PET-MAD, 64 runs (156 atoms): 1,996 to 5,693 s each on 4 vCPUs (AMD EPYC, Intel Xeon).", "r²SCAN relaxation, 128 runs (156 atoms): 351 to 2,498 s each on 16 vCPUs (AMD EPYC, Intel Xeon).", "HSE06 single point, 4 runs (156 atoms): 860 to 1,402 s each on 16 vCPUs (AMD EPYC, Intel Xeon)."]}